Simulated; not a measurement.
{"formula": "Ta", "space_group": "Im-3m", "property": "dilute substitutional solute", "of": {"solute": "Mn"}, "method": {"name": "r²SCAN supercell, relaxed in a fixed cell and corrected for its strain", "program": "dft", "known_error": "In pure non-magnetic metals, plain r²SCAN missed 22 measured heats of solution by 0.13 eV on average and up to 0.5, 32 changes of volume by 0.6 Å³ and up to 3.8, with transition metals' the worst, and 18 bindings with a vacancy by 0.07 eV and up to 0.2, and all three heats at saturation were 0.3 to 0.7 eV too high."}, "notes": ["One atom of Mn took the place of one of Ta in a supercell of 54 atoms that repeats every 9.9 Å, and the atoms were relaxed in the fixed cell.", "No site between the atoms was calculated. Each relaxation kept its starting symmetry, so a lower form with less would have been missed. Zero-point motion and the entropy of vibrations are left out.", "The values leave out spin–orbit coupling.", "The remaining notes are on the crystal's structure and ground state.", "A real form can lie above another if it is made at high pressure or temperature. DFT can also misrank two forms, as r²SCAN puts rutile above anatase, and hcp Co above bcc."], "caution": "The crystal's structure or ground state is in some doubt; see the notes after the results.", "values": {"replaces": "Ta", "heat_of_solution_from_its_element_eV": 0.33, "heat_of_solution_at_saturation_eV": 0.59, "change_of_volume_Å3_per_solute_atom": -7.4}, "structure": {"cell": {"a": 3.305}, "sites": [["Ta", "2a", 0, 0, 0]], "relaxed_in": "r²SCAN", "starting_structure": "a measured one from the Crystallography Open Database"}, "ground_state": {"method": "r²SCAN", "program": "dft", "energy_above_hull_meV_per_atom": 9, "magnetic_order": "none"}, "notes_on_the_results": {"notes": ["Its heat of solution is 0.33 eV, counted from antiferromagnetic δ-Mn (space group Im-3m, lower in r²SCAN than its usual form). At saturation the heat is 0.59 eV, with a chemical potential, counted from the element at 0 K, of −0.26 eV for Mn, in equilibrium with solid TaMn (structure by analogy). The higher that is, the less dissolves.", "Relaxing moves the nearest atoms: 14 Ta by between 0.12 Å inwards and 0.03 Å outwards. By the cell's stress and the host's bulk modulus, each atom of Mn would shrink the crystal by 7.4 Å³, or 41% of a mean atom's volume. For the fixed cell's strain, 0.02 eV has been taken off its energy there. The Mn has next to no moment.", "The remaining notes are on the crystal's structure and ground state.", "The crystal lies 9 meV per atom above another structure of this formula, a measured one (COD 2105715) in space group P-42_1m."]}, "run_times": {"this_property": ["Choice of a supercell: 4 s on 16 vCPUs (Intel Xeon).", "r²SCAN single point, 3 runs (1 atom, 6,912 k-points): 4 to 5 s each on 4 vCPUs (AMD EPYC), summing to 14 s.", "r²SCAN single point, 2 runs (54 atoms): 27 s (128 k-points) and 33 s (3×3×3 k-mesh, spin-polarised) on 16 vCPUs (AMD EPYC).", "r²SCAN relaxation in a fixed cell, 2 runs (54 atoms, 3×3×3 k-mesh): 16 s (3 steps) and 18 s (5 steps) on 16 vCPUs (AMD EPYC).", "Together these used 27 vCPU-minutes.", "Its runs, timed or not, include those on the perfect crystal, but not any shared ones behind its elements' energies and its competing phases."]}}